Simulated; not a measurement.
{"material": "TiAl on AlGaSb₂(110)", "family": "semiconductors under one contact", "design": {"semiconductor": "AlGaSb2", "face": "(110)", "contact": "TiAl"}, "name": "TiAl on AlGaSb₂(110)", "semiconductor": "AlGaSb2", "semiconductor_face": "(110)", "contact": "TiAl", "contact_structure": "L1₀", "contact_space_group": "P4/mmm", "spin": "none, so any magnetic order is left out", "terminating_element": null, "segregated_element": null, "method": "Periodic cells of alternating semiconductor and contact, each with two interfaces and its own orientation of the contact, which takes the strain. The learned potential PET-MAD chose each cell's endings and arrangement. Our DFT code then relaxed all but the semiconductor's middle in r²SCAN (PAW, 480 eV). A barrier joins r²SCAN's Fermi level to the bulk's HSE06 band edges through the electrostatic potential in that middle, with spin–orbit coupling in the valence edge. It and the interface energy are means of the cell's two interfaces. The interface energy is against the bulk semiconductor and the strained contact, whose strain energy is the learned potential's, at the chemical potentials given, which are in the middle of any range that is left free, and against the pure element for any added atoms. That with no reservoir has each cell at the potentials that favour it least, of those that the two crystals allow with the difference between the two mixed elements held as given. A relaxation has settled once its forces are under 0.12 eV/Å and the next step promises under 0.03 eV, or once they are under 0.35 eV/Å and two steps have gained under 0.03 eV.", "check_against_measurements": {"summary": "The calculated electron barriers were compared with 84 published values, for cleanly laid metals and a few silicides on 16 semiconductors, and their difference between two semiconductors under one contact was 0.42 eV off (root mean square), or 0.38 eV without two partly finished cases. Diamond, SiC, GaN and ZnO were then set aside, as their barriers had been 0.6 to 1.2 eV off in separate checks of changing the contact, and on the other eleven it was 0.30 eV off, against 0.58 eV for predicting none, with barriers that were 0.16 eV too low on average, and nearly 0.4 eV on ZnS, ZnTe and CdTe. The difference between two contacts on one III–V crystal was worse than predicting none, and so was that between two nitrides or other such compounds on Si or Ge. On Ge, counting a later comparison, six of the seven contacts that were calculated under 0.35 eV measure 0.49 to 0.60. The ordered alloys, InAs, GaSb, AlSb, AlP, BP, BAs, BeTe, CdSe, the polar faces of CdS, compound contacts on any of these but Si and Ge, hole barriers, interface energies and the effect of changing the face are unchecked.", "properties": {"electron barrier": {"bar": "missed, with an error in a change of 0.42 eV, against a bar of 0.40 and 1.50 for predicting no change, once two partly finished cases are counted", "least_change_taken_as_resolved": "0.45 eV"}}, "failed": {"a barrier's change between two contacts on one III–V crystal": "an error in a change of 0.22 eV, against a bar of 0.40 and 0.17 for predicting no change", "a barrier's change between two nitrides or other such compounds on Si or Ge": "an error in a change of 0.36 eV, against a bar of 0.40 and 0.26 for predicting no change"}}, "notes": ["every interface is clean and at 0 K; the search lets the outer 3 to 4 Å of each crystal mix, which for a reactive metal can take up most or all of the contact, as that may be only 11 Å thick", "the search is short and can miss the lowest arrangement, and the barriers have no image lowering or band bending", "the k-mesh is shifted to leave out the zone's centre, so states at a band's very edge aren't sampled; a negative barrier means that the Fermi level lies in the band, and its size is rough", "VASP supplied the band edges' small steps from the k-mesh to the true extrema, and the spin–orbit shift", "the two mixed elements' chemical potentials differ as the energies of formation of AlSb and GaSb do, or as nearly as the contact allows", "AlGaSb₂ is an ordered crystal, which stands for the alloy with equal parts", "a parent compound's calculated gap is 0.2 to 0.4 eV too narrow, so this crystal's is probably narrower than the real alloy's"], "caution": "Some of these results are doubtful; see the notes after them.", "electron_barrier_eV": 0.41, "hole_barrier_eV": 0.44, "hse06_band_gap_eV": 0.85, "interface_energy_J_per_m2": 0.94, "interface_energy_with_no_reservoir_J_per_m2": 1.05, "values_are": "means over the cells", "cells_without_a_result": 0, "barrier_standard_error_eV": 0.07, "barrier_standard_error_is": "from the 0.14 eV by which such a contact's cells usually scatter", "chemical_potentials_against_the_elements_eV": {"Al": -0.3, "Ga": -0.23, "Sb": -0.23, "Ti": -0.6}, "cells": [{"contact_face": "(201)", "contact_strains_percent": [3.2, -3.7], "area_angstrom2": 53.6, "formula": "Al33Ga11Sb24Ti23", "electron_barrier_eV": 0.24, "hole_barrier_eV": 0.61, "interface_energy_J_per_m2": 0.85, "rough_electron_barriers_at_the_semiconductors_upper_and_lower_faces_from_the_field_in_its_middle_eV": [0.14, 0.34], "k_mesh": [4, 4, 1], "largest_force_eV_per_angstrom": 0.061, "relaxation_settled": true, "thickest_mixed_layer_angstrom": 0.2, "contact_atoms": 44, "contact_atoms_over_3.6_angstrom_from_the_semiconductors": 26, "structure_from_the_learned_potential": {"lattice_angstrom": [[4.358, 6.152, 0.0], [-4.358, 6.152, 0.0], [-3.424, -1.131, 37.908]], "species": ["Al", "Al", "Al", "Ti", "Ti", "Ti", "Al", "Al", "Al", "Ti", "Ti", "Ti", "Ga", "Sb", "Sb", "Sb", "Sb", "Al", "Al", "Ga", "Ga", "Sb", "Sb", "Sb", "Al", "Sb", "Al", "Ga", "Sb", "Ga", "Sb", "Sb", "Al", "Sb", "Al", "Ga", "Sb", "Ga", "Sb", "Sb", "Al", "Sb", "Al", "Ga", "Sb", "Ga", "Sb", "Sb", "Sb", "Al", "Al", "Ga", "Ga", "Sb", "Sb", "Sb", "Sb", "Al", "Ti", "Ti", "Al", "Al", "Al", "Al", "Ti", "Ti", "Ti", "Al", "Al", "Al", "Ti", "Ti", "Ti", "Al", "Al", "Al", "Ti", "Ti", "Ti", "Al", "Al", "Al", "Ti", "Ti", "Ti", "Al", "Al", "Al", "Ti", "Ti", "Ti"], "cartesian_positions_angstrom": [[0.014, 4.56, -15.377], [0.053, 8.651, -15.394], [0.047, 0.437, -15.379], [-1.667, 2.45, -14.511], [2.666, 4.545, -14.474], [-1.716, 6.678, -14.449], [0.967, 10.668, -13.842], [0.872, 6.566, -13.682], [0.892, 2.55, -13.577], [-0.936, 4.61, -12.65], [-0.609, 8.901, -12.557], [3.86, 6.286, -12.54], [1.679, 4.618, -12.064], [2.032, 8.165, -11.768], [-2.338, 6.953, -11.608], [-0.174, 10.923, -10.0], [0.14, 4.577, -9.794], [-2.104, 9.056, -9.783], [-2.255, 3.427, -9.582], [4.309, 6.142, -7.65], [0.063, 6.176, -7.624], [2.186, 7.756, -7.63], [-2.165, 7.605, -7.59], [0.0, 10.772, -5.448], [2.179, 3.076, -5.448], [0.0, 4.62, -5.448], [-2.179, 3.076, -5.448], [4.358, 6.152, -3.269], [-2.179, 7.684, -3.269], [0.0, 6.152, -3.269], [2.179, 7.684, -3.269], [0.0, 10.772, -1.09], [2.179, 3.076, -1.09], [0.0, 4.62, -1.09], [-2.179, 3.076, -1.09], [4.358, 6.152, 1.09], [-2.179, 7.684, 1.09], [0.0, 6.152, 1.09], [2.179, 7.684, 1.09], [0.0, 10.772, 3.269], [2.179, 3.076, 3.269], [0.0, 4.62, 3.269], [-2.179, 3.076, 3.269], [4.358, 6.152, 5.448], [-2.179, 7.684, 5.448], [0.0, 6.152, 5.448], [2.179, 7.684, 5.448], [0.008, 10.779, 7.581], [-0.016, 4.517, 7.581], [-2.137, 9.206, 7.648], [2.13, 9.194, 7.658], [0.063, 0.252, 9.524], [-0.106, 5.95, 9.767], [2.076, 7.626, 9.875], [-2.069, 7.835, 9.992], [0.041, 3.779, 11.59], [0.072, 11.135, 11.726], [0.167, 7.63, 11.926], [-1.807, 9.35, 12.582], [-1.717, 5.649, 12.61], [2.734, 7.559, 12.746], [1.017, 5.532, 13.556], [1.032, 9.519, 13.676], [-3.401, 7.492, 13.69], [-0.738, 3.412, 14.392], [3.573, 5.504, 14.433], [-0.781, 7.516, 14.457], [1.85, 3.436, 15.34], [-2.515, 5.453, 15.354], [1.857, 7.526, 15.421], [0.102, 9.568, 16.267], [0.105, 1.37, 16.308], [0.115, 5.473, 16.238], [-1.637, 7.517, 17.144], [2.722, 5.473, 17.137], [-1.635, 3.426, 17.127], [-3.38, 5.462, 18.054], [0.984, 3.429, 18.046], [0.975, 7.522, 18.066], [-0.765, 9.575, 18.924], [-0.765, 1.376, 18.946], [-0.763, 5.464, 18.923], [-2.504, 7.512, 19.812], [1.851, 5.477, 19.826], [1.845, 9.574, 19.829], [0.105, 11.637, 20.746], [0.115, 3.415, 20.73], [0.104, 7.514, 20.727], [-1.61, 9.572, 21.55], [2.709, 7.532, 21.62], [-1.633, 5.457, 21.593]]}, "structure_relaxed_in_r2scan": {"lattice_angstrom": [[4.358, 6.152, 0.0], [-4.358, 6.152, 0.0], [-3.366, -1.117, 37.901]], "species": ["Al", "Al", "Al", "Ti", "Ti", "Ti", "Al", "Al", "Al", "Ti", "Ti", "Ti", "Ga", "Sb", "Sb", "Sb", "Sb", "Al", "Al", "Ga", "Ga", "Sb", "Sb", "Sb", "Al", "Sb", "Al", "Ga", "Sb", "Ga", "Sb", "Sb", "Al", "Sb", "Al", "Ga", "Sb", "Ga", "Sb", "Sb", "Al", "Sb", "Al", "Ga", "Sb", "Ga", "Sb", "Sb", "Sb", "Al", "Al", "Ga", "Ga", "Sb", "Sb", "Sb", "Sb", "Al", "Ti", "Ti", "Al", "Al", "Al", "Al", "Ti", "Ti", "Ti", "Al", "Al", "Al", "Ti", "Ti", "Ti", "Al", "Al", "Al", "Ti", "Ti", "Ti", "Al", "Al", "Al", "Ti", "Ti", "Ti", "Al", "Al", "Al", "Ti", "Ti", "Ti"], "cartesian_positions_angstrom": [[-0.01, 4.543, -15.361], [0.037, 8.638, -15.362], [0.036, 0.419, -15.361], [-1.684, 2.431, -14.492], [2.642, 4.542, -14.483], [-1.737, 6.664, -14.419], [0.965, 10.669, -13.798], [0.866, 6.554, -13.66], [0.894, 2.532, -13.549], [-0.934, 4.573, -12.628], [-0.646, 8.918, -12.527], [3.813, 6.307, -12.522], [1.693, 4.614, -12.034], [1.973, 8.174, -11.742], [-2.328, 6.883, -11.6], [-0.121, 10.912, -9.949], [0.196, 4.553, -9.766], [-2.048, 9.035, -9.833], [-2.199, 3.453, -9.568], [4.299, 6.147, -7.642], [0.057, 6.179, -7.627], [2.184, 7.761, -7.622], [-2.173, 7.611, -7.602], [0.0, 10.772, -5.448], [2.179, 3.076, -5.448], [0.0, 4.62, -5.448], [-2.179, 3.076, -5.448], [4.358, 6.152, -3.269], [-2.179, 7.684, -3.269], [0.0, 6.152, -3.269], [2.179, 7.684, -3.269], [0.0, 10.772, -1.09], [2.179, 3.076, -1.09], [0.0, 4.62, -1.09], [-2.179, 3.076, -1.09], [4.358, 6.152, 1.09], [-2.179, 7.684, 1.09], [0.0, 6.152, 1.09], [2.179, 7.684, 1.09], [0.0, 10.772, 3.269], [2.179, 3.076, 3.269], [0.0, 4.62, 3.269], [-2.179, 3.076, 3.269], [4.358, 6.152, 5.448], [-2.179, 7.684, 5.448], [0.0, 6.152, 5.448], [2.179, 7.684, 5.448], [-0.009, 10.793, 7.58], [-0.024, 4.544, 7.608], [-2.148, 9.206, 7.66], [2.123, 9.208, 7.661], [0.005, 0.28, 9.519], [-0.202, 5.926, 9.849], [2.0, 7.604, 9.847], [-2.127, 7.826, 9.981], [-0.02, 3.702, 11.57], [0.114, 11.063, 11.65], [0.167, 7.691, 11.876], [-1.812, 9.371, 12.537], [-1.707, 5.672, 12.531], [2.713, 7.543, 12.738], [0.996, 5.52, 13.515], [1.023, 9.541, 13.672], [-3.404, 7.494, 13.645], [-0.736, 3.426, 14.37], [3.563, 5.503, 14.391], [-0.773, 7.524, 14.441], [1.859, 3.426, 15.304], [-2.499, 5.458, 15.309], [1.87, 7.535, 15.418], [0.123, 9.571, 16.246], [0.146, 1.367, 16.266], [0.157, 5.477, 16.211], [-1.61, 7.515, 17.13], [2.74, 5.478, 17.127], [-1.616, 3.42, 17.116], [-3.354, 5.467, 18.042], [1.009, 3.422, 18.035], [1.004, 7.521, 18.061], [-0.741, 9.571, 18.914], [-0.743, 1.376, 18.94], [-0.736, 5.461, 18.916], [-2.481, 7.516, 19.821], [1.881, 5.465, 19.826], [1.862, 9.582, 19.825], [0.128, 11.641, 20.752], [0.14, 3.413, 20.728], [0.134, 7.512, 20.728], [-1.59, 9.57, 21.556], [2.734, 7.531, 21.632], [-1.604, 5.457, 21.605]]}}, {"contact_face": "(110)", "contact_strains_percent": [3.2, 1.1], "area_angstrom2": 107.2, "formula": "Al63Ga28Sb52Ti37", "electron_barrier_eV": 0.38, "hole_barrier_eV": 0.47, "interface_energy_J_per_m2": 0.93, "rough_electron_barriers_at_the_semiconductors_upper_and_lower_faces_from_the_field_in_its_middle_eV": [0.31, 0.45], "k_mesh": [4, 2, 1], "largest_force_eV_per_angstrom": 0.071, "relaxation_settled": true, "thickest_mixed_layer_angstrom": 1.4, "contact_atoms": 76, "contact_atoms_over_3.6_angstrom_from_the_semiconductors": 39, "structure_from_the_learned_potential": {"lattice_angstrom": [[8.716, 0.0, 0.0], [0.0, 12.304, 0.0], [3.469, 0.954, 39.544]], "species": ["Al", "Al", "Al", "Al", "Al", "Al", "Al", "Al", "Al", "Ti", "Ti", "Ti", "Ti", "Ti", "Ti", "Ti", "Ti", "Ti", "Al", "Ga", "Al", "Al", "Al", "Al", "Al", "Sb", "Sb", "Ga", "Ti", "Sb", "Ga", "Ga", "Sb", "Al", "Sb", "Al", "Al", "Sb", "Sb", "Sb", "Al", "Ga", "Sb", "Sb", "Sb", "Ga", "Sb", "Ga", "Ga", "Sb", "Al", "Sb", "Al", "Sb", "Al", "Sb", "Al", "Ga", "Sb", "Ga", "Sb", "Ga", "Sb", "Ga", "Sb", "Sb", "Al", "Sb", "Al", "Sb", "Al", "Sb", "Al", "Ga", "Sb", "Ga", "Sb", "Ga", "Sb", "Ga", "Sb", "Sb", "Al", "Sb", "Al", "Sb", "Al", "Sb", "Al", "Ga", "Sb", "Ga", "Sb", "Ga", "Sb", "Ga", "Sb", "Sb", "Al", "Sb", "Al", "Sb", "Sb", "Al", "Al", "Sb", "Ga", "Ga", "Ga", "Sb", "Sb", "Ga", "Sb", "Al", "Sb", "Sb", "Al", "Sb", "Al", "Sb", "Al", "Sb", "Sb", "Ga", "Ga", "Ga", "Sb", "Sb", "Ga", "Al", "Al", "Al", "Al", "Al", "Al", "Ti", "Ti", "Ti", "Ti", "Ti", "Ti", "Ti", "Ti", "Ti", "Al", "Al", "Al", "Al", "Al", "Al", "Al", "Al", "Al", "Ti", "Ti", "Ti", "Ti", "Ti", "Ti", "Ti", "Ti", "Ti", "Al", "Al", "Al", "Al", "Al", "Al", "Al", "Al", "Al", "Ti", "Ti", "Ti", "Ti", "Ti", "Ti", "Ti", "Ti", "Ti"], "cartesian_positions_angstrom": [[2.022, 3.794, -16.001], [6.886, 2.435, -15.981], [1.08, 6.568, -15.965], [5.907, 5.17, -15.97], [4.922, 7.908, -15.92], [2.995, 1.049, -15.93], [3.966, 10.667, -15.892], [0.074, 9.281, -15.871], [7.824, 11.996, -15.879], [4.459, 3.106, -14.667], [3.462, 5.857, -14.526], [8.355, 4.564, -14.53], [2.508, 8.66, -14.496], [7.328, 7.191, -14.456], [1.54, 11.392, -14.434], [0.526, 1.71, -14.443], [6.364, 9.92, -14.402], [5.441, 0.38, -14.385], [1.067, 6.656, -13.342], [5.703, 5.174, -13.325], [4.799, 7.932, -13.255], [3.063, 1.029, -13.218], [0.265, 9.378, -13.184], [3.918, 10.651, -13.16], [7.797, 11.892, -13.128], [2.045, 3.779, -13.116], [6.946, 2.542, -13.038], [7.783, 5.685, -12.004], [4.496, 3.061, -11.914], [6.985, 8.296, -11.788], [0.929, 0.863, -11.677], [5.124, 0.428, -11.59], [2.881, 7.232, -11.532], [2.026, 2.764, -10.182], [0.192, 11.053, -9.902], [6.343, 2.82, -9.895], [2.244, 9.285, -9.868], [4.197, 4.663, -9.842], [8.547, 4.431, -9.818], [4.416, 10.869, -9.785], [6.693, 9.572, -9.51], [8.718, 6.083, -7.695], [2.198, 1.648, -7.676], [2.138, 7.723, -7.662], [6.569, 7.677, -7.63], [4.319, 6.184, -7.611], [6.552, 1.486, -7.604], [0.098, 0.054, -7.577], [4.319, 0.055, -7.575], [8.716, 10.772, -5.448], [6.537, 9.228, -5.448], [8.716, 4.62, -5.448], [6.537, 3.076, -5.448], [4.358, 10.772, -5.448], [2.179, 9.228, -5.448], [4.358, 4.62, -5.448], [2.179, 3.076, -5.448], [8.716, 0.0, -3.269], [6.537, 7.684, -3.269], [8.716, 6.152, -3.269], [6.537, 1.532, -3.269], [4.358, 0.0, -3.269], [2.179, 7.684, -3.269], [4.358, 6.152, -3.269], [2.179, 1.532, -3.269], [8.716, 10.772, -1.09], [6.537, 9.228, -1.09], [8.716, 4.62, -1.09], [6.537, 3.076, -1.09], [4.358, 10.772, -1.09], [2.179, 9.228, -1.09], [4.358, 4.62, -1.09], [2.179, 3.076, -1.09], [8.716, 0.0, 1.09], [6.537, 7.684, 1.09], [8.716, 6.152, 1.09], [6.537, 1.532, 1.09], [4.358, 0.0, 1.09], [2.179, 7.684, 1.09], [4.358, 6.152, 1.09], [2.179, 1.532, 1.09], [8.716, 10.772, 3.269], [6.537, 9.228, 3.269], [8.716, 4.62, 3.269], [6.537, 3.076, 3.269], [4.358, 10.772, 3.269], [2.179, 9.228, 3.269], [4.358, 4.62, 3.269], [2.179, 3.076, 3.269], [8.716, 0.0, 5.448], [6.537, 7.684, 5.448], [8.716, 6.152, 5.448], [6.537, 1.532, 5.448], [4.358, 0.0, 5.448], [2.179, 7.684, 5.448], [4.358, 6.152, 5.448], [2.179, 1.532, 5.448], [0.008, 4.564, 7.591], [6.513, 9.276, 7.581], [4.309, 10.785, 7.629], [2.173, 9.194, 7.622], [0.017, 10.775, 7.634], [4.376, 4.591, 7.636], [6.535, 3.046, 7.649], [2.203, 3.055, 7.669], [6.516, 7.63, 9.665], [0.084, 0.14, 9.714], [8.673, 6.127, 9.72], [4.282, 0.105, 9.739], [2.215, 7.55, 9.729], [6.519, 1.492, 9.851], [4.392, 5.997, 9.907], [2.182, 1.726, 10.021], [6.626, 9.344, 11.638], [0.142, 10.797, 11.798], [4.381, 10.716, 11.796], [2.211, 9.126, 11.837], [8.46, 4.567, 11.875], [6.386, 2.881, 12.127], [4.426, 4.688, 12.274], [2.104, 3.39, 12.285], [2.365, 7.28, 13.796], [6.578, 8.104, 13.963], [7.436, 5.49, 14.111], [5.009, 11.655, 14.138], [0.946, 11.456, 14.19], [6.499, 2.088, 14.879], [1.717, 3.253, 15.028], [5.271, 4.765, 15.276], [2.727, 0.589, 15.34], [8.664, 8.944, 15.375], [7.394, 11.536, 15.409], [4.442, 7.456, 15.447], [3.404, 10.111, 15.474], [0.738, 6.153, 15.5], [7.933, 4.094, 16.524], [5.032, 12.257, 16.588], [0.13, 1.336, 16.559], [6.985, 6.767, 16.568], [5.948, 9.496, 16.592], [4.108, 2.676, 16.596], [3.096, 5.354, 16.645], [1.105, 10.951, 16.687], [2.127, 8.146, 16.749], [2.593, 0.643, 18.042], [8.386, 8.856, 18.056], [5.517, 4.738, 18.029], [7.418, 11.587, 18.068], [6.485, 2.016, 18.046], [1.627, 3.359, 18.05], [4.54, 7.48, 18.081], [3.548, 10.235, 18.115], [0.674, 6.116, 18.094], [3.095, 5.428, 19.431], [7.933, 4.056, 19.388], [4.049, 2.694, 19.411], [2.107, 8.175, 19.507], [6.959, 6.796, 19.419], [1.128, 10.91, 19.498], [5.98, 9.547, 19.454], [0.174, 1.333, 19.42], [5.009, 12.284, 19.459], [1.63, 3.379, 20.809], [6.465, 2.017, 20.824], [2.584, 0.661, 20.853], [0.66, 6.109, 20.827], [5.506, 4.743, 20.798], [8.395, 8.858, 20.848], [4.542, 7.491, 20.836], [7.427, 11.608, 20.862], [3.558, 10.234, 20.876], [3.099, 5.439, 22.205], [7.919, 4.06, 22.171], [4.037, 2.702, 22.232], [2.108, 8.167, 22.257], [6.963, 6.801, 22.207], [1.134, 10.912, 22.272], [5.984, 9.556, 22.232], [0.174, 1.346, 22.244], [5.004, 12.284, 22.253]]}, "structure_relaxed_in_r2scan": {"lattice_angstrom": [[8.716, 0.0, 0.0], [0.0, 12.304, 0.0], [3.48, 0.958, 39.49]], "species": ["Al", "Al", "Al", "Al", "Al", "Al", "Al", "Al", "Al", "Ti", "Ti", "Ti", "Ti", "Ti", "Ti", "Ti", "Ti", "Ti", "Al", "Ga", "Al", "Al", "Al", "Al", "Al", "Sb", "Sb", "Ga", "Ti", "Sb", "Ga", "Ga", "Sb", "Al", "Sb", "Al", "Al", "Sb", "Sb", "Sb", "Al", "Ga", "Sb", "Sb", "Sb", "Ga", "Sb", "Ga", "Ga", "Sb", "Al", "Sb", "Al", "Sb", "Al", "Sb", "Al", "Ga", "Sb", "Ga", "Sb", "Ga", "Sb", "Ga", "Sb", "Sb", "Al", "Sb", "Al", "Sb", "Al", "Sb", "Al", "Ga", "Sb", "Ga", "Sb", "Ga", "Sb", "Ga", "Sb", "Sb", "Al", "Sb", "Al", "Sb", "Al", "Sb", "Al", "Ga", "Sb", "Ga", "Sb", "Ga", "Sb", "Ga", "Sb", "Sb", "Al", "Sb", "Al", "Sb", "Sb", "Al", "Al", "Sb", "Ga", "Ga", "Ga", "Sb", "Sb", "Ga", "Sb", "Al", "Sb", "Sb", "Al", "Sb", "Al", "Sb", "Al", "Sb", "Sb", "Ga", "Ga", "Ga", "Sb", "Sb", "Ga", "Al", "Al", "Al", "Al", "Al", "Al", "Ti", "Ti", "Ti", "Ti", "Ti", "Ti", "Ti", "Ti", "Ti", "Al", "Al", "Al", "Al", "Al", "Al", "Al", "Al", "Al", "Ti", "Ti", "Ti", "Ti", "Ti", "Ti", "Ti", "Ti", "Ti", "Al", "Al", "Al", "Al", "Al", "Al", "Al", "Al", "Al", "Ti", "Ti", "Ti", "Ti", "Ti", "Ti", "Ti", "Ti", "Ti"], "cartesian_positions_angstrom": [[2.022, 3.772, -15.977], [6.876, 2.43, -15.959], [1.069, 6.552, -15.945], [5.903, 5.157, -15.945], [4.904, 7.905, -15.909], [2.989, 1.048, -15.884], [3.948, 10.672, -15.885], [0.048, 9.27, -15.875], [7.809, 11.998, -15.864], [4.459, 3.113, -14.634], [3.472, 5.847, -14.514], [8.342, 4.549, -14.522], [2.499, 8.658, -14.494], [7.301, 7.155, -14.439], [1.505, 11.39, -14.448], [0.515, 1.702, -14.406], [6.341, 9.928, -14.428], [5.443, 0.402, -14.375], [1.062, 6.634, -13.331], [5.697, 5.148, -13.289], [4.795, 7.943, -13.231], [3.037, 1.019, -13.158], [0.255, 9.381, -13.211], [3.889, 10.676, -13.186], [7.772, 11.906, -13.127], [2.028, 3.767, -13.116], [6.932, 2.538, -13.036], [7.811, 5.68, -12.01], [4.478, 3.044, -11.907], [6.992, 8.326, -11.808], [0.884, 0.856, -11.669], [5.154, 0.384, -11.628], [2.844, 7.31, -11.542], [2.073, 2.739, -10.256], [0.186, 11.059, -9.873], [6.389, 2.825, -9.898], [2.24, 9.308, -9.828], [4.298, 4.666, -9.854], [8.593, 4.426, -9.82], [4.414, 10.887, -9.768], [6.688, 9.575, -9.502], [8.718, 6.082, -7.693], [2.201, 1.665, -7.703], [2.146, 7.702, -7.659], [6.57, 7.674, -7.632], [4.332, 6.168, -7.62], [6.563, 1.482, -7.602], [0.113, 0.066, -7.559], [4.32, 0.072, -7.56], [8.716, 10.772, -5.448], [6.537, 9.228, -5.448], [8.716, 4.62, -5.448], [6.537, 3.076, -5.448], [4.358, 10.772, -5.448], [2.179, 9.228, -5.448], [4.358, 4.62, -5.448], [2.179, 3.076, -5.448], [8.716, 0.0, -3.269], [6.537, 7.684, -3.269], [8.716, 6.152, -3.269], [6.537, 1.532, -3.269], [4.358, 0.0, -3.269], [2.179, 7.684, -3.269], [4.358, 6.152, -3.269], [2.179, 1.532, -3.269], [8.716, 10.772, -1.09], [6.537, 9.228, -1.09], [8.716, 4.62, -1.09], [6.537, 3.076, -1.09], [4.358, 10.772, -1.09], [2.179, 9.228, -1.09], [4.358, 4.62, -1.09], [2.179, 3.076, -1.09], [8.716, 0.0, 1.09], [6.537, 7.684, 1.09], [8.716, 6.152, 1.09], [6.537, 1.532, 1.09], [4.358, 0.0, 1.09], [2.179, 7.684, 1.09], [4.358, 6.152, 1.09], [2.179, 1.532, 1.09], [8.716, 10.772, 3.269], [6.537, 9.228, 3.269], [8.716, 4.62, 3.269], [6.537, 3.076, 3.269], [4.358, 10.772, 3.269], [2.179, 9.228, 3.269], [4.358, 4.62, 3.269], [2.179, 3.076, 3.269], [8.716, 0.0, 5.448], [6.537, 7.684, 5.448], [8.716, 6.152, 5.448], [6.537, 1.532, 5.448], [4.358, 0.0, 5.448], [2.179, 7.684, 5.448], [4.358, 6.152, 5.448], [2.179, 1.532, 5.448], [0.008, 4.575, 7.594], [6.52, 9.272, 7.594], [4.311, 10.788, 7.628], [2.174, 9.189, 7.632], [0.024, 10.782, 7.631], [4.377, 4.592, 7.619], [6.54, 3.046, 7.655], [2.201, 3.058, 7.676], [6.509, 7.62, 9.678], [0.102, 0.109, 9.737], [8.671, 6.125, 9.735], [4.298, 0.097, 9.748], [2.212, 7.547, 9.749], [6.541, 1.472, 9.842], [4.384, 5.984, 9.888], [2.192, 1.715, 10.029], [6.638, 9.344, 11.646], [0.154, 10.8, 11.844], [4.397, 10.724, 11.81], [2.23, 9.137, 11.859], [8.447, 4.547, 11.881], [6.381, 2.835, 12.13], [4.463, 4.693, 12.244], [2.124, 3.414, 12.282], [2.414, 7.251, 13.795], [6.6, 8.127, 13.993], [7.441, 5.476, 14.137], [5.016, 11.545, 14.198], [0.924, 11.595, 14.223], [6.482, 2.071, 14.92], [1.709, 3.291, 15.078], [5.327, 4.764, 15.329], [2.746, 0.62, 15.328], [8.653, 8.989, 15.407], [7.38, 11.551, 15.394], [4.444, 7.489, 15.442], [3.31, 10.133, 15.44], [0.728, 6.196, 15.49], [7.934, 4.094, 16.535], [5.01, 12.293, 16.621], [0.106, 1.34, 16.542], [6.963, 6.783, 16.583], [5.92, 9.541, 16.581], [4.129, 2.706, 16.626], [3.122, 5.381, 16.628], [1.074, 10.971, 16.725], [2.11, 8.159, 16.778], [2.584, 0.657, 18.028], [8.369, 8.87, 18.063], [5.536, 4.743, 18.037], [7.404, 11.598, 18.064], [6.483, 2.025, 18.067], [1.632, 3.361, 18.056], [4.532, 7.482, 18.08], [3.538, 10.245, 18.094], [0.674, 6.113, 18.092], [3.091, 5.425, 19.424], [7.947, 4.06, 19.387], [4.045, 2.687, 19.418], [2.099, 8.173, 19.504], [6.96, 6.804, 19.426], [1.12, 10.906, 19.49], [5.969, 9.551, 19.445], [0.173, 1.331, 19.408], [5.004, 12.28, 19.458], [1.634, 3.373, 20.798], [6.468, 2.015, 20.811], [2.581, 0.657, 20.83], [0.658, 6.106, 20.813], [5.509, 4.737, 20.782], [8.383, 8.856, 20.827], [4.537, 7.49, 20.821], [7.425, 11.61, 20.841], [3.555, 10.234, 20.851], [3.106, 5.436, 22.179], [7.918, 4.053, 22.154], [4.039, 2.697, 22.2], [2.104, 8.167, 22.231], [6.958, 6.79, 22.188], [1.122, 10.91, 22.23], [5.972, 9.554, 22.201], [0.178, 1.345, 22.212], [5.001, 12.284, 22.218]]}}, {"contact_face": "(110)", "contact_strains_percent": [3.4, 0.9], "area_angstrom2": 107.2, "formula": "Al62Ga24Sb48Ti43", "electron_barrier_eV": 0.51, "hole_barrier_eV": 0.33, "interface_energy_J_per_m2": 0.96, "depth_of_the_deepest_atom_whose_bonding_differs_from_the_bulks_angstrom": 4.6, "k_mesh": [4, 2, 1], "largest_force_eV_per_angstrom": 0.081, "relaxation_settled": true, "thickest_mixed_layer_angstrom": 0.6, "contact_atoms": 83, "contact_atoms_over_3.6_angstrom_from_the_semiconductors": 48, "structure_from_the_learned_potential": {"lattice_angstrom": [[8.716, 0.0, 0.0], [0.0, 12.304, 0.0], [-0.477, 6.011, 37.919]], "species": ["Al", "Al", "Al", "Al", "Al", "Al", "Al", "Al", "Al", "Ti", "Ti", "Ti", "Ti", "Ti", "Ti", "Ti", "Ti", "Ti", "Ga", "Al", "Al", "Sb", "Al", "Al", "Sb", "Sb", "Ga", "Sb", "Ga", "Ga", "Sb", "Sb", "Al", "Al", "Al", "Sb", "Sb", "Al", "Ga", "Sb", "Sb", "Ga", "Sb", "Ga", "Ga", "Sb", "Sb", "Al", "Sb", "Al", "Sb", "Al", "Sb", "Al", "Ga", "Sb", "Ga", "Sb", "Ga", "Sb", "Ga", "Sb", "Sb", "Al", "Sb", "Al", "Sb", "Al", "Sb", "Al", "Ga", "Sb", "Ga", "Sb", "Ga", "Sb", "Ga", "Sb", "Sb", "Al", "Sb", "Al", "Sb", "Al", "Sb", "Al", "Ga", "Sb", "Ga", "Sb", "Ga", "Sb", "Ga", "Sb", "Al", "Sb", "Sb", "Al", "Al", "Sb", "Al", "Sb", "Ga", "Ga", "Sb", "Ga", "Sb", "Sb", "Sb", "Sb", "Al", "Sb", "Ga", "Sb", "Ti", "Sb", "Ti", "Ti", "Ti", "Al", "Ti", "Ti", "Ti", "Al", "Al", "Al", "Al", "Al", "Al", "Al", "Al", "Al", "Ti", "Ti", "Ti", "Ti", "Ti", "Ti", "Ti", "Ti", "Ti", "Al", "Al", "Al", "Al", "Al", "Al", "Al", "Al", "Al", "Ti", "Ti", "Ti", "Ti", "Ti", "Ti", "Ti", "Ti", "Ti", "Al", "Al", "Al", "Al", "Al", "Al", "Al", "Al", "Al", "Ti", "Ti", "Ti", "Ti", "Ti", "Ti", "Ti", "Ti", "Ti"], "cartesian_positions_angstrom": [[6.122, 11.98, -15.679], [6.16, 7.888, -15.636], [0.305, 11.953, -15.639], [6.144, 3.789, -15.614], [3.235, 7.904, -15.615], [0.347, 7.89, -15.586], [0.349, 3.754, -15.576], [3.269, 11.974, -15.591], [3.221, 3.785, -15.505], [7.575, 9.96, -14.248], [1.783, 10.007, -14.225], [7.571, 1.619, -14.219], [1.736, 1.58, -14.21], [4.705, 9.906, -14.198], [7.677, 5.87, -14.122], [4.695, 5.987, -14.122], [4.656, 1.711, -14.11], [1.787, 5.871, -14.054], [6.076, 11.888, -13.064], [0.327, 3.521, -12.931], [0.338, 8.098, -12.9], [6.1, 3.844, -12.836], [0.299, 11.841, -12.728], [3.301, 11.76, -12.68], [6.319, 8.006, -12.5], [3.092, 8.178, -12.461], [3.276, 5.204, -11.98], [2.861, 2.082, -11.858], [0.64, 5.768, -11.738], [7.215, 1.515, -11.616], [0.033, 10.794, -10.087], [4.346, 10.959, -10.035], [6.485, 9.3, -10.048], [2.277, 9.258, -9.953], [6.5, 3.04, -9.756], [4.349, 4.675, -9.58], [0.03, 4.519, -9.566], [2.277, 3.055, -9.441], [8.66, 12.174, -7.735], [6.555, 7.824, -7.733], [2.183, 7.77, -7.697], [4.377, 12.238, -7.676], [6.533, 1.493, -7.585], [8.712, 6.256, -7.555], [4.387, 6.306, -7.526], [2.15, 1.356, -7.486], [8.716, 10.772, -5.448], [6.537, 9.228, -5.448], [8.716, 4.62, -5.448], [6.537, 3.076, -5.448], [4.358, 10.772, -5.448], [2.179, 9.228, -5.448], [4.358, 4.62, -5.448], [2.179, 3.076, -5.448], [8.716, 0.0, -3.269], [6.537, 7.684, -3.269], [8.716, 6.152, -3.269], [6.537, 1.532, -3.269], [4.358, 0.0, -3.269], [2.179, 7.684, -3.269], [4.358, 6.152, -3.269], [2.179, 1.532, -3.269], [8.716, 10.772, -1.09], [6.537, 9.228, -1.09], [8.716, 4.62, -1.09], [6.537, 3.076, -1.09], [4.358, 10.772, -1.09], [2.179, 9.228, -1.09], [4.358, 4.62, -1.09], [2.179, 3.076, -1.09], [8.716, 0.0, 1.09], [6.537, 7.684, 1.09], [8.716, 6.152, 1.09], [6.537, 1.532, 1.09], [4.358, 0.0, 1.09], [2.179, 7.684, 1.09], [4.358, 6.152, 1.09], [2.179, 1.532, 1.09], [8.716, 10.772, 3.269], [6.537, 9.228, 3.269], [8.716, 4.62, 3.269], [6.537, 3.076, 3.269], [4.358, 10.772, 3.269], [2.179, 9.228, 3.269], [4.358, 4.62, 3.269], [2.179, 3.076, 3.269], [8.716, 0.0, 5.448], [6.537, 7.684, 5.448], [8.716, 6.152, 5.448], [6.537, 1.532, 5.448], [4.358, 0.0, 5.448], [2.179, 7.684, 5.448], [4.358, 6.152, 5.448], [2.179, 1.532, 5.448], [6.53, 9.459, 7.398], [4.265, 4.455, 7.517], [8.71, 4.548, 7.535], [2.215, 9.42, 7.62], [6.504, 3.034, 7.667], [4.4, 10.981, 7.726], [2.084, 2.91, 7.739], [8.697, 10.95, 7.737], [0.192, 6.63, 9.139], [4.413, 6.22, 9.4], [6.623, 7.956, 9.668], [6.471, 11.458, 9.698], [2.467, 7.904, 9.844], [6.196, 1.943, 10.158], [2.075, 1.686, 10.192], [8.695, 10.05, 11.26], [5.981, 5.815, 11.304], [8.675, 5.292, 11.363], [8.493, 1.574, 11.454], [4.162, 10.91, 11.954], [4.152, 1.42, 11.992], [4.036, 4.197, 12.121], [6.846, 11.918, 12.451], [4.109, 7.869, 12.469], [1.513, 12.053, 12.51], [1.298, 7.766, 12.539], [6.815, 3.458, 12.585], [7.24, 7.821, 12.598], [1.451, 3.382, 12.627], [8.549, 9.874, 14.005], [5.729, 5.768, 14.0], [5.742, 9.766, 13.998], [2.7, 5.731, 14.009], [8.541, 1.553, 14.039], [2.662, 9.792, 14.023], [8.557, 5.662, 14.064], [5.79, 1.534, 14.099], [2.596, 1.553, 14.146], [4.202, 11.867, 15.129], [4.215, 3.586, 15.135], [1.308, 7.757, 15.317], [4.245, 7.758, 15.3], [7.157, 7.758, 15.401], [7.115, 3.644, 15.401], [1.286, 11.782, 15.415], [7.12, 11.815, 15.409], [1.297, 3.68, 15.418], [2.773, 1.568, 16.766], [2.785, 9.797, 16.747], [2.793, 5.694, 16.732], [8.579, 1.57, 16.788], [8.581, 9.788, 16.786], [8.58, 5.703, 16.783], [5.641, 1.566, 16.746], [5.649, 9.812, 16.741], [5.652, 5.683, 16.731], [1.313, 3.644, 18.167], [1.311, 11.818, 18.197], [1.317, 7.752, 18.158], [7.127, 3.631, 18.154], [7.127, 11.83, 18.184], [7.127, 7.752, 18.16], [4.221, 3.634, 18.088], [4.216, 11.83, 18.115], [4.222, 7.753, 18.128], [2.774, 1.575, 19.533], [2.772, 9.794, 19.571], [2.784, 5.694, 19.523], [8.585, 1.573, 19.559], [8.581, 9.792, 19.57], [8.574, 5.69, 19.529], [5.654, 1.573, 19.521], [5.657, 9.799, 19.536], [5.656, 5.691, 19.505], [1.318, 3.638, 20.92], [1.32, 11.841, 20.991], [1.31, 7.724, 20.926], [7.12, 3.624, 20.895], [7.123, 11.84, 20.963], [7.122, 7.741, 20.907], [4.217, 3.638, 20.906], [4.212, 11.842, 20.96], [4.212, 7.757, 20.956]]}, "structure_relaxed_in_r2scan": {"lattice_angstrom": [[8.716, 0.0, 0.0], [0.0, 12.304, 0.0], [-0.491, 6.02, 37.885]], "species": ["Al", "Al", "Al", "Al", "Al", "Al", "Al", "Al", "Al", "Ti", "Ti", "Ti", "Ti", "Ti", "Ti", "Ti", "Ti", "Ti", "Ga", "Al", "Al", "Sb", "Al", "Al", "Sb", "Sb", "Ga", "Sb", "Ga", "Ga", "Sb", "Sb", "Al", "Al", "Al", "Sb", "Sb", "Al", "Ga", "Sb", "Sb", "Ga", "Sb", "Ga", "Ga", "Sb", "Sb", "Al", "Sb", "Al", "Sb", "Al", "Sb", "Al", "Ga", "Sb", "Ga", "Sb", "Ga", "Sb", "Ga", "Sb", "Sb", "Al", "Sb", "Al", "Sb", "Al", "Sb", "Al", "Ga", "Sb", "Ga", "Sb", "Ga", "Sb", "Ga", "Sb", "Sb", "Al", "Sb", "Al", "Sb", "Al", "Sb", "Al", "Ga", "Sb", "Ga", "Sb", "Ga", "Sb", "Ga", "Sb", "Al", "Sb", "Sb", "Al", "Al", "Sb", "Al", "Sb", "Ga", "Ga", "Sb", "Ga", "Sb", "Sb", "Sb", "Sb", "Al", "Sb", "Ga", "Sb", "Ti", "Sb", "Ti", "Ti", "Ti", "Al", "Ti", "Ti", "Ti", "Al", "Al", "Al", "Al", "Al", "Al", "Al", "Al", "Al", "Ti", "Ti", "Ti", "Ti", "Ti", "Ti", "Ti", "Ti", "Ti", "Al", "Al", "Al", "Al", "Al", "Al", "Al", "Al", "Al", "Ti", "Ti", "Ti", "Ti", "Ti", "Ti", "Ti", "Ti", "Ti", "Al", "Al", "Al", "Al", "Al", "Al", "Al", "Al", "Al", "Ti", "Ti", "Ti", "Ti", "Ti", "Ti", "Ti", "Ti", "Ti"], "cartesian_positions_angstrom": [[6.13, 11.969, -15.674], [6.166, 7.889, -15.651], [0.314, 11.935, -15.636], [6.145, 3.784, -15.611], [3.257, 7.9, -15.632], [0.36, 7.892, -15.595], [0.387, 3.733, -15.564], [3.288, 11.967, -15.586], [3.236, 3.782, -15.512], [7.571, 9.952, -14.27], [1.792, 10.006, -14.212], [7.572, 1.607, -14.244], [1.735, 1.512, -14.218], [4.71, 9.892, -14.2], [7.696, 5.864, -14.138], [4.714, 5.994, -14.158], [4.662, 1.699, -14.106], [1.824, 5.9, -14.072], [6.082, 11.88, -13.061], [0.336, 3.488, -12.908], [0.33, 8.098, -12.909], [6.133, 3.853, -12.849], [0.269, 11.803, -12.725], [3.317, 11.778, -12.674], [6.31, 7.983, -12.524], [3.069, 8.187, -12.447], [3.336, 5.23, -12.003], [2.887, 2.098, -11.886], [0.635, 5.765, -11.774], [7.166, 1.485, -11.642], [0.028, 10.802, -10.078], [4.31, 10.971, -10.021], [6.466, 9.303, -10.052], [2.275, 9.25, -9.92], [6.507, 3.026, -9.771], [4.344, 4.663, -9.582], [0.02, 4.54, -9.57], [2.258, 3.063, -9.452], [8.653, 12.174, -7.725], [6.551, 7.822, -7.736], [2.18, 7.753, -7.687], [4.366, 12.248, -7.663], [6.525, 1.493, -7.586], [8.706, 6.254, -7.549], [4.387, 6.297, -7.528], [2.137, 1.361, -7.496], [8.716, 10.772, -5.448], [6.537, 9.228, -5.448], [8.716, 4.62, -5.448], [6.537, 3.076, -5.448], [4.358, 10.772, -5.448], [2.179, 9.228, -5.448], [4.358, 4.62, -5.448], [2.179, 3.076, -5.448], [8.716, 0.0, -3.269], [6.537, 7.684, -3.269], [8.716, 6.152, -3.269], [6.537, 1.532, -3.269], [4.358, 0.0, -3.269], [2.179, 7.684, -3.269], [4.358, 6.152, -3.269], [2.179, 1.532, -3.269], [8.716, 10.772, -1.09], [6.537, 9.228, -1.09], [8.716, 4.62, -1.09], [6.537, 3.076, -1.09], [4.358, 10.772, -1.09], [2.179, 9.228, -1.09], [4.358, 4.62, -1.09], [2.179, 3.076, -1.09], [8.716, 0.0, 1.09], [6.537, 7.684, 1.09], [8.716, 6.152, 1.09], [6.537, 1.532, 1.09], [4.358, 0.0, 1.09], [2.179, 7.684, 1.09], [4.358, 6.152, 1.09], [2.179, 1.532, 1.09], [8.716, 10.772, 3.269], [6.537, 9.228, 3.269], [8.716, 4.62, 3.269], [6.537, 3.076, 3.269], [4.358, 10.772, 3.269], [2.179, 9.228, 3.269], [4.358, 4.62, 3.269], [2.179, 3.076, 3.269], [8.716, 0.0, 5.448], [6.537, 7.684, 5.448], [8.716, 6.152, 5.448], [6.537, 1.532, 5.448], [4.358, 0.0, 5.448], [2.179, 7.684, 5.448], [4.358, 6.152, 5.448], [2.179, 1.532, 5.448], [6.524, 9.454, 7.387], [4.276, 4.461, 7.531], [8.708, 4.571, 7.545], [2.236, 9.415, 7.618], [6.516, 3.025, 7.684], [4.409, 11.003, 7.746], [2.085, 2.92, 7.754], [8.7, 10.954, 7.743], [0.172, 6.657, 9.161], [4.398, 6.232, 9.423], [6.591, 7.987, 9.696], [6.52, 11.463, 9.711], [2.466, 7.928, 9.87], [6.176, 1.902, 10.175], [2.069, 1.664, 10.198], [8.716, 10.056, 11.279], [5.952, 5.83, 11.34], [8.644, 5.274, 11.383], [8.492, 1.551, 11.463], [4.172, 10.903, 11.948], [4.141, 1.403, 12.018], [4.045, 4.157, 12.172], [6.814, 11.878, 12.472], [4.123, 7.908, 12.436], [1.534, 12.041, 12.523], [1.283, 7.773, 12.583], [6.786, 3.438, 12.584], [7.236, 7.852, 12.614], [1.45, 3.369, 12.622], [8.551, 9.897, 14.01], [5.729, 5.796, 14.012], [5.745, 9.738, 14.015], [2.723, 5.746, 14.004], [8.546, 1.547, 14.041], [2.656, 9.789, 14.015], [8.564, 5.65, 14.069], [5.788, 1.524, 14.105], [2.597, 1.553, 14.158], [4.206, 11.858, 15.093], [4.225, 3.585, 15.138], [1.309, 7.756, 15.318], [4.235, 7.769, 15.293], [7.164, 7.761, 15.419], [7.122, 3.62, 15.412], [1.303, 11.78, 15.421], [7.11, 11.822, 15.434], [1.314, 3.677, 15.417], [2.777, 1.566, 16.762], [2.796, 9.794, 16.735], [2.801, 5.702, 16.72], [8.587, 1.567, 16.788], [8.579, 9.798, 16.789], [8.581, 5.698, 16.78], [5.641, 1.562, 16.745], [5.646, 9.805, 16.738], [5.654, 5.693, 16.718], [1.315, 3.646, 18.168], [1.316, 11.809, 18.195], [1.316, 7.756, 18.138], [7.126, 3.631, 18.154], [7.124, 11.825, 18.189], [7.131, 7.759, 18.16], [4.222, 3.642, 18.064], [4.219, 11.821, 18.093], [4.226, 7.754, 18.117], [2.779, 1.581, 19.519], [2.775, 9.79, 19.561], [2.786, 5.695, 19.506], [8.594, 1.574, 19.546], [8.593, 9.789, 19.56], [8.583, 5.693, 19.515], [5.648, 1.579, 19.502], [5.651, 9.796, 19.52], [5.655, 5.694, 19.489], [1.322, 3.642, 20.891], [1.321, 11.846, 20.966], [1.321, 7.72, 20.896], [7.123, 3.628, 20.855], [7.127, 11.842, 20.944], [7.132, 7.741, 20.884], [4.221, 3.647, 20.862], [4.218, 11.847, 20.912], [4.221, 7.75, 20.931]]}}, {"contact_face": "(001)", "contact_strains_percent": [4.0, -2.1], "area_angstrom2": 80.4, "formula": "Al58Ga21Sb39Ti30", "electron_barrier_eV": 0.51, "hole_barrier_eV": 0.34, "interface_energy_J_per_m2": 1.02, "k_mesh": [4, 2, 1], "largest_force_eV_per_angstrom": 0.041, "relaxation_settled": true, "thickest_mixed_layer_angstrom": 0.0, "contact_atoms": 70, "contact_atoms_over_3.6_angstrom_from_the_semiconductors": 54, "structure_from_the_learned_potential": {"lattice_angstrom": [[0.0, 6.152, 0.0], [-13.075, 0.0, 0.0], [2.169, -0.049, 43.088]], "species": ["Ti", "Ti", "Ti", "Ti", "Ti", "Ti", "Ti", "Ti", "Ti", "Ti", "Al", "Al", "Al", "Al", "Al", "Al", "Al", "Al", "Al", "Al", "Ga", "Ga", "Sb", "Ga", "Sb", "Sb", "Sb", "Al", "Sb", "Sb", "Al", "Al", "Sb", "Ga", "Ga", "Sb", "Sb", "Ga", "Sb", "Al", "Sb", "Al", "Sb", "Al", "Ga", "Sb", "Ga", "Sb", "Ga", "Sb", "Sb", "Al", "Sb", "Al", "Sb", "Al", "Ga", "Sb", "Ga", "Sb", "Ga", "Sb", "Sb", "Al", "Sb", "Al", "Sb", "Al", "Ga", "Sb", "Ga", "Sb", "Ga", "Sb", "Sb", "Al", "Sb", "Al", "Sb", "Al", "Ga", "Sb", "Sb", "Ga", "Ga", "Sb", "Al", "Sb", "Al", "Sb", "Al", "Sb", "Sb", "Sb", "Ga", "Sb", "Ga", "Ga", "Al", "Al", "Al", "Al", "Al", "Al", "Al", "Al", "Al", "Al", "Ti", "Ti", "Ti", "Ti", "Ti", "Ti", "Ti", "Ti", "Ti", "Ti", "Al", "Al", "Al", "Al", "Al", "Al", "Al", "Al", "Al", "Al", "Ti", "Ti", "Ti", "Ti", "Ti", "Ti", "Ti", "Ti", "Ti", "Ti", "Al", "Al", "Al", "Al", "Al", "Al", "Al", "Al", "Al", "Al"], "cartesian_positions_angstrom": [[-3.953, 5.076, -16.51], [-2.66, 2.614, -16.491], [-1.352, 0.15, -16.449], [-5.261, 1.385, -16.424], [-11.81, 1.352, -16.383], [-7.866, 0.177, -16.377], [-0.04, 3.796, -16.387], [-6.571, 3.88, -16.378], [-10.511, 5.048, -16.328], [-9.178, 2.636, -16.321], [-2.019, 4.452, -14.581], [-4.574, 3.253, -14.553], [-3.313, 0.766, -14.535], [-9.838, 0.752, -14.462], [-0.779, 1.989, -14.449], [-7.183, 2.054, -14.431], [-5.83, 5.679, -14.447], [-12.516, 5.624, -14.43], [-11.169, 3.172, -14.335], [-8.529, 4.517, -14.319], [-4.5, 6.036, -12.13], [-8.621, 5.981, -12.098], [-2.094, 1.456, -12.015], [-13.013, 6.003, -11.995], [-10.927, 1.627, -11.975], [-6.582, 1.577, -11.872], [-4.352, 4.623, -9.859], [-2.186, 3.076, -9.865], [-13.038, 4.547, -9.787], [-8.745, 4.686, -9.763], [-6.586, 3.159, -9.756], [-10.825, 3.071, -9.751], [-2.178, 1.548, -7.661], [-4.343, 6.152, -7.648], [-0.016, 6.136, -7.637], [-6.517, 1.55, -7.628], [-10.904, 1.515, -7.605], [-8.705, 0.04, -7.588], [-8.716, 4.62, -5.448], [-10.896, 3.076, -5.448], [-4.358, 4.62, -5.448], [-6.537, 3.076, -5.448], [0.0, 4.62, -5.448], [-2.179, 3.076, -5.448], [-8.716, 0.0, -3.269], [-10.896, 1.532, -3.269], [-4.358, 0.0, -3.269], [-6.537, 1.532, -3.269], [0.0, 0.0, -3.269], [-2.179, 1.532, -3.269], [-8.716, 4.62, -1.09], [-10.896, 3.076, -1.09], [-4.358, 4.62, -1.09], [-6.537, 3.076, -1.09], [0.0, 4.62, -1.09], [-2.179, 3.076, -1.09], [-8.716, 0.0, 1.09], [-10.896, 1.532, 1.09], [-4.358, 0.0, 1.09], [-6.537, 1.532, 1.09], [0.0, 0.0, 1.09], [-2.179, 1.532, 1.09], [-8.716, 4.62, 3.269], [-10.896, 3.076, 3.269], [-4.358, 4.62, 3.269], [-6.537, 3.076, 3.269], [0.0, 4.62, 3.269], [-2.179, 3.076, 3.269], [-8.716, 0.0, 5.448], [-10.896, 1.532, 5.448], [-4.358, 0.0, 5.448], [-6.537, 1.532, 5.448], [0.0, 0.0, 5.448], [-2.179, 1.532, 5.448], [-13.073, 4.599, 7.613], [-2.193, 3.08, 7.613], [-4.375, 4.606, 7.622], [-10.884, 3.077, 7.612], [-8.711, 4.62, 7.648], [-6.547, 3.056, 7.639], [-13.074, 0.026, 9.752], [-2.196, 1.509, 9.768], [-10.889, 1.547, 9.794], [-4.377, 6.121, 9.811], [-8.716, 6.151, 9.842], [-6.541, 1.531, 9.846], [-2.121, 3.05, 11.921], [-0.045, 4.67, 11.933], [-10.96, 3.143, 11.925], [-4.331, 4.532, 11.964], [-6.555, 3.067, 12.035], [-8.724, 4.606, 12.04], [-10.955, 1.56, 14.043], [-2.224, 1.6, 14.148], [-4.32, 6.001, 14.163], [-6.476, 1.452, 14.191], [-12.985, 5.96, 14.268], [-8.873, 6.025, 14.305], [-12.897, 4.474, 16.484], [-2.463, 3.13, 16.506], [-3.812, 5.577, 16.591], [-10.199, 5.63, 16.612], [-11.554, 2.009, 16.604], [-5.143, 1.943, 16.62], [-1.134, 0.706, 16.629], [-7.686, 0.715, 16.704], [-8.947, 3.203, 16.727], [-6.39, 4.404, 16.749], [-0.471, 2.592, 18.492], [-1.806, 5.002, 18.497], [-10.939, 3.834, 18.55], [-4.409, 3.751, 18.557], [-12.236, 0.129, 18.548], [-3.102, 1.305, 18.555], [-9.629, 1.338, 18.597], [-5.719, 0.102, 18.618], [-7.028, 2.564, 18.663], [-8.32, 5.027, 18.678], [-11.608, 1.966, 20.59], [-10.306, 5.648, 20.617], [-9.001, 3.176, 20.642], [-1.133, 0.719, 20.572], [-12.914, 4.417, 20.578], [-5.041, 1.944, 20.619], [-3.737, 5.624, 20.595], [-2.429, 3.176, 20.578], [-7.675, 0.722, 20.647], [-6.347, 4.412, 20.646], [-12.249, 0.107, 22.615], [-10.942, 3.793, 22.629], [-9.633, 1.332, 22.645], [-1.791, 5.024, 22.623], [-0.481, 2.566, 22.619], [-5.712, 0.106, 22.645], [-4.405, 3.793, 22.63], [-3.096, 1.333, 22.614], [-8.328, 5.023, 22.638], [-7.018, 2.565, 22.641], [-11.578, 1.944, 24.639], [-10.274, 5.623, 24.664], [-8.966, 3.174, 24.68], [-1.138, 0.723, 24.611], [-12.884, 4.412, 24.612], [-5.071, 1.964, 24.669], [-3.769, 5.647, 24.642], [-2.464, 3.176, 24.618], [-7.671, 0.717, 24.687], [-6.376, 4.415, 24.682]]}, "structure_relaxed_in_r2scan": {"lattice_angstrom": [[0.0, 6.152, 0.0], [-13.075, 0.0, 0.0], [2.163, -0.034, 43.061]], "species": ["Ti", "Ti", "Ti", "Ti", "Ti", "Ti", "Ti", "Ti", "Ti", "Ti", "Al", "Al", "Al", "Al", "Al", "Al", "Al", "Al", "Al", "Al", "Ga", "Ga", "Sb", "Ga", "Sb", "Sb", "Sb", "Al", "Sb", "Sb", "Al", "Al", "Sb", "Ga", "Ga", "Sb", "Sb", "Ga", "Sb", "Al", "Sb", "Al", "Sb", "Al", "Ga", "Sb", "Ga", "Sb", "Ga", "Sb", "Sb", "Al", "Sb", "Al", "Sb", "Al", "Ga", "Sb", "Ga", "Sb", "Ga", "Sb", "Sb", "Al", "Sb", "Al", "Sb", "Al", "Ga", "Sb", "Ga", "Sb", "Ga", "Sb", "Sb", "Al", "Sb", "Al", "Sb", "Al", "Ga", "Sb", "Sb", "Ga", "Ga", "Sb", "Al", "Sb", "Al", "Sb", "Al", "Sb", "Sb", "Sb", "Ga", "Sb", "Ga", "Ga", "Al", "Al", "Al", "Al", "Al", "Al", "Al", "Al", "Al", "Al", "Ti", "Ti", "Ti", "Ti", "Ti", "Ti", "Ti", "Ti", "Ti", "Ti", "Al", "Al", "Al", "Al", "Al", "Al", "Al", "Al", "Al", "Al", "Ti", "Ti", "Ti", "Ti", "Ti", "Ti", "Ti", "Ti", "Ti", "Ti", "Al", "Al", "Al", "Al", "Al", "Al", "Al", "Al", "Al", "Al"], "cartesian_positions_angstrom": [[-3.921, 5.063, -16.541], [-2.666, 2.588, -16.508], [-1.349, 0.139, -16.453], [-5.248, 1.357, -16.43], [-11.807, 1.327, -16.373], [-7.86, 0.169, -16.375], [-0.046, 3.769, -16.386], [-6.54, 3.874, -16.373], [-10.515, 5.034, -16.318], [-9.162, 2.622, -16.3], [-2.008, 4.428, -14.619], [-4.571, 3.241, -14.597], [-3.307, 0.742, -14.538], [-9.828, 0.737, -14.45], [-0.775, 1.971, -14.468], [-7.153, 2.056, -14.431], [-5.797, 5.653, -14.467], [-12.531, 5.577, -14.429], [-11.167, 3.155, -14.346], [-8.506, 4.507, -14.333], [-4.557, 6.021, -12.166], [-8.639, 5.914, -12.091], [-2.088, 1.487, -12.041], [-12.981, 6.034, -12.008], [-10.91, 1.663, -11.974], [-6.647, 1.566, -11.856], [-4.361, 4.645, -9.873], [-2.192, 3.084, -9.862], [-13.041, 4.568, -9.808], [-8.761, 4.692, -9.726], [-6.593, 3.166, -9.75], [-10.835, 3.076, -9.714], [-2.181, 1.542, -7.66], [-4.346, 6.15, -7.651], [-0.024, 6.123, -7.642], [-6.518, 1.551, -7.621], [-10.918, 1.502, -7.588], [-8.709, 0.055, -7.573], [-8.716, 4.62, -5.448], [-10.896, 3.076, -5.448], [-4.358, 4.62, -5.448], [-6.537, 3.076, -5.448], [0.0, 4.62, -5.448], [-2.179, 3.076, -5.448], [-8.716, 0.0, -3.269], [-10.896, 1.532, -3.269], [-4.358, 0.0, -3.269], [-6.537, 1.532, -3.269], [0.0, 0.0, -3.269], [-2.179, 1.532, -3.269], [-8.716, 4.62, -1.09], [-10.896, 3.076, -1.09], [-4.358, 4.62, -1.09], [-6.537, 3.076, -1.09], [0.0, 4.62, -1.09], [-2.179, 3.076, -1.09], [-8.716, 0.0, 1.09], [-10.896, 1.532, 1.09], [-4.358, 0.0, 1.09], [-6.537, 1.532, 1.09], [0.0, 0.0, 1.09], [-2.179, 1.532, 1.09], [-8.716, 4.62, 3.269], [-10.896, 3.076, 3.269], [-4.358, 4.62, 3.269], [-6.537, 3.076, 3.269], [0.0, 4.62, 3.269], [-2.179, 3.076, 3.269], [-8.716, 0.0, 5.448], [-10.896, 1.532, 5.448], [-4.358, 0.0, 5.448], [-6.537, 1.532, 5.448], [0.0, 0.0, 5.448], [-2.179, 1.532, 5.448], [-13.072, 4.614, 7.611], [-2.195, 3.09, 7.612], [-4.379, 4.619, 7.619], [-10.882, 3.087, 7.612], [-8.71, 4.635, 7.647], [-6.547, 3.061, 7.645], [-13.074, 0.051, 9.736], [-2.209, 1.502, 9.75], [-10.886, 1.555, 9.789], [-4.383, 6.116, 9.816], [-8.718, 6.156, 9.849], [-6.543, 1.53, 9.852], [-2.126, 3.064, 11.885], [-0.058, 4.687, 11.892], [-10.968, 3.159, 11.923], [-4.331, 4.559, 11.982], [-6.558, 3.082, 12.042], [-8.733, 4.633, 12.055], [-11.024, 1.555, 14.027], [-2.202, 1.646, 14.143], [-4.277, 6.027, 14.181], [-6.464, 1.478, 14.219], [-13.008, 5.894, 14.264], [-8.934, 6.018, 14.34], [-12.876, 4.474, 16.504], [-2.466, 3.122, 16.519], [-3.832, 5.544, 16.599], [-10.167, 5.617, 16.639], [-11.526, 2.021, 16.606], [-5.146, 1.935, 16.645], [-1.127, 0.703, 16.622], [-7.679, 0.702, 16.714], [-8.945, 3.2, 16.774], [-6.382, 4.388, 16.792], [-0.46, 2.588, 18.475], [-1.813, 5.0, 18.49], [-10.913, 3.84, 18.548], [-4.419, 3.735, 18.56], [-12.234, 0.134, 18.55], [-3.104, 1.292, 18.547], [-9.622, 1.32, 18.607], [-5.721, 0.102, 18.628], [-7.038, 2.549, 18.687], [-8.293, 5.023, 18.715], [-11.604, 1.962, 20.588], [-10.303, 5.643, 20.614], [-9.002, 3.166, 20.647], [-1.133, 0.716, 20.566], [-12.914, 4.409, 20.574], [-5.037, 1.939, 20.62], [-3.739, 5.619, 20.595], [-2.424, 3.169, 20.577], [-7.669, 0.715, 20.659], [-6.339, 4.406, 20.652], [-12.246, 0.102, 22.595], [-10.939, 3.789, 22.618], [-9.634, 1.33, 22.64], [-1.79, 5.02, 22.613], [-0.478, 2.559, 22.607], [-5.708, 0.102, 22.643], [-4.401, 3.789, 22.621], [-3.096, 1.331, 22.598], [-8.327, 5.019, 22.627], [-7.015, 2.557, 22.631], [-11.576, 1.94, 24.617], [-10.277, 5.62, 24.642], [-8.963, 3.168, 24.66], [-1.132, 0.718, 24.579], [-12.877, 4.407, 24.586], [-5.067, 1.962, 24.65], [-3.766, 5.645, 24.623], [-2.466, 3.168, 24.591], [-7.671, 0.716, 24.671], [-6.377, 4.409, 24.663]]}}], "notes_on_the_results": {"notes": ["at electron barriers under 0.15 eV the Fermi level is inside r²SCAN's own conduction band, whose electrons may hold the barrier up", "the search could add or remove atoms at the chemical potentials given, as if from a reservoir, and the interface energy includes what that gained; had the two crystals been their only source, with pure elements left over or the alloy's proportions shifted, the same cells would give 1.05 J/m², or less if those elements reacted in turn"]}, "run_times": ["structure search with the learned potential PET-MAD, 5 runs (91 to 202 atoms): 495 to 1,370 s each on 16 vCPUs (AMD EPYC, Intel Xeon).", "r²SCAN relaxation in our DFT code, 4 runs (91 to 180 atoms): 114 to 224 s each on 16 vCPUs (AMD EPYC, Intel Xeon).", "r²SCAN single point in our DFT code (91 atoms): 234 s on 16 vCPUs (AMD EPYC).", "r²SCAN single point in our DFT code, 2 runs (177 to 180 atoms): 109 to 124 s each on 60 vCPUs (AMD EPYC, Intel Xeon).", "r²SCAN single point in our DFT code (148 atoms): 125 s on 16 vCPUs (AMD EPYC)."]}